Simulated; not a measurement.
{"formula": "CeNiGa", "space_group": "Pnma", "property": "magnetic ground state among collinear orders", "method": {"name": "r²SCAN", "program": "dft", "known_error": "On compounds of Ce, Yb and the actinides in our tests, it told rightly whether a magnet has a net moment or is an antiferromagnet in 29 of 41, and gave moments to 30 of 43 that have no magnetic order. Its competing phases and elements may have used any of our builds. Put on one zero, their energies agreed within 0.13 meV per atom in nine of ten, but about one magnetic run in fifty ended in another state."}, "notes": ["The moments are spins alone, and a site's is that within a sphere whose radius is about 0.4 of its atom's shortest bond.", "r²SCAN leaves the 4f electron of trivalent Ce at the Fermi level, which can make an insulator a metal. A partly filled 4f shell has several states in r²SCAN, and a calculation can end in one that is up to 0.1 eV per atom above the lowest.", "r²SCAN can give a metal moments that are too large, or that the real one lacks, and can choose the wrong order.", "The moment on Ce is the spin alone, without the orbital moment, which opposes the spin and is usually larger."], "caution": "Some of these results are doubtful; see the notes after them.", "values": {"magnetic_order": "antiferromagnetic", "kind_of_order_is_decided_in_this_method": false, "net_moment_μB_per_formula_unit": 0.0, "site_moments_μB": {"Ce": [0.74, -0.74]}, "list_of_orders": [{"order": "the ground state's order (spins opposed in half of the Ce–Ce pairs at 3.25 Å, all at 3.82 Å and none at 6.64 Å)", "energy_meV_per_magnetic_atom": -2.7}, {"order": "spins opposed in none of the Ce–Ce pairs at 3.25 Å, half at 3.82 Å and all at 6.64 Å", "energy_meV_per_magnetic_atom": -2.4}, {"order": "spins opposed in half of the Ce–Ce pairs at 3.25 Å, half at 3.82 Å and all at 6.64 Å", "energy_meV_per_magnetic_atom": -1.2}, {"order": "parallel spins", "energy_meV_per_magnetic_atom": 0}, {"order": "spins opposed in all of the Ce–Ce pairs at 3.25 Å, all at 3.82 Å and none at 6.64 Å", "energy_meV_per_magnetic_atom": 1.3}]}, "structure": {"cell": {"a": 7.372, "b": 4.495, "c": 6.641}, "sites": [["Ce", "4c", 0.0317, 0.25, 0.1734], ["Ni", "4c", 0.3367, 0.25, 0.9186], ["Ga", "4c", 0.1747, 0.25, 0.6015]], "relaxed_in": "r²SCAN", "starting_structure": "a calculated one from the Materials Project"}, "ground_state": {"method": "r²SCAN", "program": "dft", "energy_above_hull_meV_per_atom": 26}, "notes_on_the_results": {"notes": ["By their coarse meshes of k-points, the list's energies can be several meV off.", "The crystal lies 26 meV per atom above another structure of this formula, one from the Materials Project in space group P-62m.", "The magnetic order is undecided, since the lowest states are too close to rank with confidence. One of them has a net moment of 0.9 μB per formula unit, and the values are for another. Spins are opposed in half of the Ce–Ce pairs at 3.25 Å and in all at 3.82 Å. The spins form (210) layers 1.1 to 1.8 Å apart, two up and two down.", "This is the lowest state found from 14 collinear starts. The list's distances and energies, per Ce, are from rougher runs with fewer k-points, on the structure relaxed from parallel spins. With the full k-points, and relaxed only where that promised a gain, this state lies 2.9 meV per Ce below parallel spins. Relaxing this order promised next to no gain, so its structure is the one to which the parallel start relaxed. The list leaves out further states, from +0.3 up."]}}